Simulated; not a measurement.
{"formula": "Na2TlBiSe4", "space_group": "P2/m", "property": "band gap", "method": {"name": "HSE06, without phonons or spin–orbit coupling, but for the values that name the coupling", "program": "dft", "known_error": "In our tests on 27 semiconductors to which it gave under 1 eV, HSE06 missed the measured gap by 0.2 eV on average."}, "notes": ["HSE06's band edges were sought on its k-mesh, at points where the ground state's bands lie at or near their edges, and where its own levels pointed to a narrower gap. So a place that symmetry doesn't fix is usually taken from those bands, and is only rough.", "The change that spin–orbit coupling makes to the gap is from HSE06 made self-consistent with it.", "Coordinates of k are in the reciprocal axes of the conventional cell."], "structure": {"cell": {"a": 7.125, "b": 4.125, "c": 7.387, "beta": 108.91}, "sites": [["Na", "1a", 0, 0, 0], ["Na", "1e", 0.5, 0.5, 0], ["Tl", "1f", 0, 0.5, 0.5], ["Bi", "1g", 0.5, 0, 0.5], ["Se", "2m", 0.2365, 0, 0.7334], ["Se", "2n", 0.2488, 0.5, 0.258]], "relaxed_in": "r²SCAN+rVV10", "starting_structure": "a calculated one from the Alexandria database"}, "values": {"band_gap_eV": 0.4, "gap_type": "indirect", "valence_top_at": "near k = (0.5, 0.16, 0)", "conduction_bottom_at": "Γ", "least_direct_gap_eV": 0.87, "least_direct_gap_at": "Γ", "band_gap_with_spin_orbit_eV": 0.38, "least_direct_gap_with_spin_orbit_eV": 0.8}, "ground_state": {"method": "r²SCAN+rVV10", "program": "dft", "energy_above_hull_meV_per_atom": 19, "band_gap_eV": 0.12, "band_gap_with_spin_orbit_eV": 0.11, "magnetic_order": "none"}, "notes_on_the_results": {"notes": ["The coupling changes the ground state's gap by at most a third, and on average narrows its direct gaps by under a third of the least one, so the bands are taken not to be inverted by it."]}, "run_times": {"this_property": ["HSE06 single point with band energies, 4 runs (8 atoms): from 19 s (45 k-points, bands at 9 k-points) to 46 s (80 k-points, bands at 7 k-points) on 16 vCPUs (Intel Xeon), summing to 2.1 min.", "HSE06+SOC single point with band energies, 2 runs (8 atoms, 45 k-points): 51 s (bands at 2 k-points) and 4.2 min (bands at 7 k-points) on 16 vCPUs.", "Together these used 1.9 vCPU-hours."]}}